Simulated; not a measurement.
{"formula": "SnF2", "space_group": "P2_12_12_1", "property": "Seebeck coefficient against doping and temperature", "of": {"carriers": "electrons"}, "method": {"name": "Boltzmann equation at a constant relaxation time, on HSE06's bands with spin–orbit coupling, as our own script fitted them to its levels and r²SCAN's", "program": "The DFT code and BoltzTraP2 26.3.1", "known_error": "In our only tests with gaps over 1 eV in r²SCAN, on three oxides and TiCoSb, whose gaps reach 2.2 eV, it fell short of all 14 measured coefficients, typically by a third. Our checks add no k-points between the lines that a note describes, so a value can occasionally be off by several times what they show, above all where many bands cross near an edge, as in a supercell."}, "notes": ["Each mass is that of one parabolic band with as many electrons and the same conductivity or Seebeck coefficient.", "The values without an axis are for grains of all orientations side by side.", "While one sign of carrier conducts, the coefficient depends on how the relaxation time changes with energy, and not on its length. The second set of values has scattering in proportion to the density of states, which in doped crystals missed measurements by more, nearly always falling short, and sometimes had the wrong sign.", "Doping only moves the Fermi level in the static crystal's bands, which is crude at 10²¹ per cm³. Phonon drag and polarons are left out, and whether the crystal can be so doped or so heated isn't calculated.", "The remaining notes are on the crystal's structure and ground state.", "A real form can lie above another if it is made at high pressure or temperature. DFT can also misrank two forms, as r²SCAN puts rutile above anatase, and hcp Co above bcc.", "The gap of a halide in r²SCAN is typically 25 to 35% too narrow, by our tests."], "caution": "Some of these results are doubtful; see the notes after them.", "structure": {"cell": {"a": 4.943, "b": 5.164, "c": 8.584}, "sites": [["Sn", "4a", 0.2446, -0.0005, 0.3773], ["F", "4a", 0.0437, 0.6252, 0.4698], ["F", "4a", 0.1039, 0.2637, 0.7159]], "relaxed_in": "r²SCAN", "starting_structure": "a calculated one from the Materials Project"}, "values": {"net_doping_per_cm3": [1e+18, 1e+19, 1e+20, 1e+21], "seebeck_coefficient_microvolt_per_K": {"300 K": [-541, -344, -165, -57], "600 K": [-648, -451, -260, -109], "900 K": [-713, -515, -321, -149]}, "seebeck_coefficient_with_scattering_by_density_of_states_microvolt_per_K": {"300 K": [-484, -288, -108, -12], "600 K": [-572, -374, -183, -44], "900 K": [-632, -434, -240, -80]}, "seebeck_coefficient_by_axis_microvolt_per_K": {"a": {"300 K": [-536, -339, -156, -40], "600 K": [-629, -431, -239, -86], "900 K": [-688, -490, -296, -126]}, "b": {"300 K": [null, null, -167, -53], "600 K": [-648, -450, -259, -103], "900 K": [-709, -511, -316, -141]}, "c": {"300 K": [-543, -347, -170, -69], "600 K": [-663, -465, -275, -126], "900 K": [-732, -534, -339, -165]}}, "conductivity_over_relaxation_time_1e18_per_ohm_m_s": {"300 K": [0.036, 0.36, 3.5, 28], "600 K": [0.032, 0.32, 3.1, 26], "900 K": [0.028, 0.28, 2.7, 24]}, "conductivity_over_relaxation_time_by_axis_1e18_per_ohm_m_s": {"a": {"300 K": [0.032, 0.32, 3.1, 19], "600 K": [0.026, 0.26, 2.5, 17], "900 K": [0.02, 0.2, 2.0, 15]}, "b": {"300 K": [null, null, 3.7, 30], "600 K": [0.034, 0.34, 3.3, 27], "900 K": [0.029, 0.29, 2.8, 24]}, "c": {"300 K": [0.038, 0.38, 3.8, 35], "600 K": [0.037, 0.37, 3.6, 34], "900 K": [0.034, 0.34, 3.4, 32]}}, "fermi_level_above_the_conduction_band_bottom_eV": {"300 K": [-0.1, -0.04, 0.04, 0.2], "600 K": [-0.26, -0.14, -0.01, 0.18], "900 K": [-0.44, -0.27, -0.08, 0.15]}, "conductivity_mass_in_electron_masses": {"300 K": [0.79, 0.79, 0.8, 1.0], "600 K": [0.87, 0.88, 0.9, 1.1], "900 K": [1.0, 1.0, 1.0, 1.2]}, "seebeck_mass_in_electron_masses": {"300 K": [1.4, 1.4, 1.5, 1.9], "600 K": [1.7, 1.7, 1.7, 2.0], "900 K": [1.8, 1.8, 1.9, 2.0]}, "highest_power_factor_over_relaxation_time_1e10_W_per_m_K2_s": {"300 K": 11, "600 K": 31, "900 K": 53}, "doping_at_that_power_factor_per_cm3": {"300 K": 3e+20, "600 K": 7e+20, "900 K": 1e+21}, "seebeck_coefficient_at_that_power_factor_microvolt_per_K": {"300 K": -105, "600 K": -127, "900 K": -149}, "gap_of_these_bands_eV": 4.19}, "ground_state": {"method": "r²SCAN", "program": "dft", "energy_above_hull_meV_per_atom": 8, "magnetic_order": "none"}, "notes_on_the_results": {"notes": ["The bands are r²SCAN's, corrected by a fit to HSE06's own levels at 39 k-points. Near the edges the fit misses a point that is left out of it by about 1 meV, on average.", "The bands have a gap of 4.19 eV, against a gap of 3.64 eV in r²SCAN with spin–orbit coupling.", "Within 0.3 eV of their bottom, the conduction bands have minima at the zone-boundary point k = (0.5, 0.5, 0) (one valley, shared by 2 bands), at a point near k = (0, 0.42, 0) (2 valleys, with one spin, 0.09 eV higher), at a point near k = (0.4, 0, 0) (2 valleys, with one spin, 0.23 eV higher) and at the zone-boundary point k = (0, 0.5, 0) (one valley, 0.25 eV higher). Here k is in the reciprocal axes of the conventional cell. Valleys with a barrier of under 15 meV between them count as one. Where the coupling parts the spins, a valley that is named for a point may lie beside it. Where two bands cross, the interpolation can make the crossing look like a valley.", "The sums count the calculated bands' states within 1.2 eV of the band edges, with BoltzTraP2's limit on the Fermi function's argument (fd._FD_XMAX) set to 60. For the second set, our script finds the mean squared velocity at each energy in bins of 0.005 meV, on up to eight randomly shifted k-meshes.", "BoltzTraP2 interpolated the bands from 640 k-points that symmetry leaves distinct, and misses further points near the edges by about 2 meV. The crystal's lattice planes lie up to 8.6 Å apart, so each k-point near a band edge was put on a line of 12 across the zone, at right angles to those planes. As a check, the sums were repeated with lines of half as many, and with a Fourier series that is smoother from one line to the next, each time with other random shifts. That changes the given tables of Seebeck coefficients and conductivities by 4% or less, with a coefficient's size taken as at least 86 μV/K and at most 500. Any that it changes by over 5%, or doesn't give, is null, as is an axis's coefficient wherever its conductivity is. So is any mass or power factor that rests on one, or itself changes by over 10%, or whose best doping isn't settled.", "The highest power factor is sought among the dopings of 10¹⁷ to 10²¹ per cm³ that give the coefficient the carriers' own sign, and leave the Fermi level within 0.5 eV of the gap. At 900 K it is still rising at one of those limits.", "The remaining notes are on the crystal's structure and ground state.", "The crystal lies 8 meV per atom above another structure of this formula, one from our own calculations in space group Pbcn."]}, "run_times": {"this_property": ["r²SCAN+SOC single point with band energies, 9 runs (12 atoms, 48 k-points): from 13 s (bands at 8 k-points) to 65 s (bands at 103 k-points) on 16 vCPUs, summing to 6.0 min.", "Gaussian-process model of a hybrid's correction to the bands, 3 runs: 2 s each on 4 vCPUs (Intel Xeon), summing to 6 s.", "HSE06+SOC single point with band energies, 2 runs (12 atoms, 18 k-points, light settings): 4.0 min (bands at 13 k-points) and 4.1 min (bands at 18 k-points) on 16 vCPUs (AMD EPYC).", "BoltzTraP2, band interpolation and Boltzmann transport, 3 runs (12 atoms, 16 bands): from 18 s (640 irreducible k-points) to 22 s (395 irreducible k-points) on 4 vCPUs (AMD EPYC), summing to 62 s.", "BoltzTraP2, band interpolation and search for valleys (12 atoms, 16 bands, 237 irreducible k-points): 3 s on 4 vCPUs (AMD EPYC).", "Together these used 3.8 vCPU-hours."]}}